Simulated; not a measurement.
{"material": "amorphous Al₈₅Hf₁₅ oxide", "family": "amorphous high-κ oxides", "design": {"base": "Al", "second": "Hf", "second_percent": 15, "third": null, "third_percent": 0, "fourth": null, "fourth_percent": 0, "nitrogen": 0}, "nominal_atomic_percent": {"Al": 33.01, "Hf": 5.83, "O": 61.17}, "method": "The learned potential PET-MAD-S 1.6 cooled 6 melts of about 103 atoms (starting temperature 3100 to 3700 K) at 69 to 81 K/ps, with its pressure corrected to DFT's, to 45% of their starting temperature, and then to 300 K in a few ps. r²SCAN+rVV10 then relaxed each glass's atoms and volume at 0 K. Springs kept the hot anions from pairing. So fast a quench leaves more disorder than a real glass has, and the composition may really crystallise or unmix. VASP then calculated the cells in r²SCAN+rVV10 at one k-point, without spin. A cell counts as relaxed if no force is over 0.15 eV/Å. A learned potential proposes how the ions follow a strain or a field, and directions in which it slides are pinned. That can leave one cell's modulus a fifth too high. The moduli are Voigt's averages, an upper bound. Neighbours are counted within 1.32 times the cation's usual distance to its three nearest anions, and their means are over the cations. The mean bond length averages each kind of bond's median. The formation energy is from the elements' crystals and molecules, whose runs had their own cutoff and k-meshes, with no correction. The electrons' responses are plain r²SCAN's. The spectrum is of independent electrons on a finer mesh, with the empty bands raised by HSE06's shift. Tauc's line is fitted where α is 30,000 to 200,000 per cm, and no gap is given where it ends well below the cells' lowest transitions. The index is at 633 nm, from ε∞ in a finite field, with that spectrum's dispersion.", "check_against_measurements": {"summary": "Against measurements on dense films and bulk glasses of oxides and oxynitrides, this method's mean error, and its root-mean-square error in a change, were: density 1% low and 5% (45 cases); Young's modulus 18% low and 21% (29 cases); index 1% high and 3% (34 cases); dielectric constant κ 3% low and 37% (76 cases); Tauc gap 13% low and 23% (31 cases, and 1 with no value). Over amorphous materials of all sorts, they were 1% high and 2% for 50 bond lengths, and 1% high and 13% for 53 coordination numbers. No formation energy or thermal conductivity was compared.", "properties": {"density": {"bar": "met", "least_change_taken_as_resolved": "12%"}, "Young's modulus": {"bar": "missed, with an error in a change of 21% (23% among films), against a bar of 11% and 64% for predicting no change", "least_change_taken_as_resolved": "26%"}, "refractive index": {"bar": "missed, with an error in a change of 4.1% among films, against a bar of 3.5% and 19% for predicting no change", "least_change_taken_as_resolved": "7%"}, "dielectric constant κ": {"bar": "missed, with an error in a change of 37% (45% among films), against a bar of 15% and 90% for predicting no change", "least_change_taken_as_resolved": "57%"}, "Tauc gap": {"bar": "missed, with an error in a change of 23%, against a bar of 9% and 39% for predicting no change", "least_change_taken_as_resolved": "26%"}, "mean bond length": {"bar": "missed, with an error in a change of 2.7% among films, against a bar of 2% and 22% for predicting no change", "least_change_taken_as_resolved": "4%"}, "mean coordination number": {"bar": "missed, with an error in a change of 13% (15% among films), against a bar of 10% and 69% for predicting no change", "least_change_taken_as_resolved": "17%"}}}, "density_g_per_cm3": {"mean": 4.466, "standard_error": 0.038, "cells": 6}, "youngs_modulus_gpa": {"mean": 160.633, "standard_error": 5.464, "cells": 6}, "refractive_index": {"mean": 1.77, "standard_error": 0.007, "cells": 4}, "static_dielectric_constant": {"mean": 10.69, "standard_error": 0.604, "cells": 4}, "tauc_gap_ev": {"mean": 5.966, "standard_error": 0.044, "cells": 4}, "mean_coordination": {"mean": 4.938, "standard_error": 0.041, "cells": 6}, "mean_bond_length_angstrom": {"mean": 1.873, "standard_error": 0.004, "cells": 6}, "formation_energy_ev_per_atom": {"mean": -3.305, "standard_error": 0.003, "cells": 6}, "reuss_lower_bound_on_youngs_modulus_gpa": 147.19, "neighbours": {"Al": {"O": {"number": 4.642, "median_distance_angstrom": 1.811}}, "Hf": {"O": {"number": 6.611, "median_distance_angstrom": 2.122}}, "O": {"Al": {"number": 2.505, "median_distance_angstrom": 1.811}, "Hf": {"number": 0.63, "median_distance_angstrom": 2.122}}}, "spectrum": {"note": "Near and below the gap it includes the defect states that so fast a quench leaves.", "photon_energy_ev": [5.0, 5.5, 6.0, 6.5, 7.0, 7.5, 8.0, 8.5, 9.0], "epsilon_2": [0.0, 0.007, 0.05, 0.184, 0.548, 1.092, 1.597, 1.927, 2.117]}, "notes_on_the_results": {"remarks": ["HSE06's highest filled and lowest empty levels at Γ, which may be a defect's, lie 5.63, 5.14, 5.30, 5.75 eV apart in the cells. It puts the six levels on each side of the gap 1.19 eV further apart, on average, than r²SCAN does.", "Tauc's line is fitted to the cells' mean r²SCAN spectrum of independent electrons, raised by that much, where α is 30,000 to 200,000 cm⁻¹. α first reaches 10,000 cm⁻¹ at 6.10 eV and 100,000 cm⁻¹ at 7.10 eV.", "The cells' own indices are 1.791, 1.767, 1.759, 1.763, and those cells' mean density is 4.506 g/cm³."]}, "run_times": ["melt and quench on the learned potential PET-MAD-S 1.6 (with VASP's single points, to correct its pressure), 3 runs (103 atoms): 3,259 to 3,367 s each on 4 vCPUs (Intel Xeon).", "r²SCAN+rVV10 relaxation in VASP, 6 runs (103 atoms): 239 to 573 s each on 16 vCPUs (AMD EPYC, Intel Xeon).", "r²SCAN response to a field in VASP, 4 runs (103 atoms): 548 to 1,065 s each on 16 vCPUs (AMD EPYC, Intel Xeon).", "r²SCAN+rVV10 force constants in VASP, 4 runs (103 atoms): 384 to 607 s each on 16 vCPUs (AMD EPYC, Intel Xeon).", "r²SCAN+rVV10 elastic constants in VASP, 6 runs (103 atoms): 692 to 1,715 s each on 16 vCPUs (AMD EPYC, Intel Xeon).", "HSE06 levels in VASP, 4 runs (103 atoms): 109 to 140 s each on 16 vCPUs (AMD EPYC, Intel Xeon).", "r²SCAN optical spectrum in VASP, 4 runs (103 atoms): 307 to 468 s each on 16 vCPUs (AMD EPYC, Intel Xeon).", "melt and quench on the learned potential PET-MAD-S 1.6, 3 runs (103 atoms): 2,969 to 3,914 s each on 4 vCPUs (Intel Xeon)."]}